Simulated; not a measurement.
{"formula": "BaS3", "space_group": "P2_12_12", "property": "Bader charges", "method": {"name": "r²SCAN+rVV10, with Bader's analysis of the density", "program": "our DFT code", "known_error": "In our tests on over 100 crystals, our DFT code's and VASP's mean charges of an element differed by 0.01 e in the median, and by about 0.3 e at most, in perchlorates, where our DFT code's match a calculation with all the electrons."}, "notes": ["Sites are numbered by element in the order of the structure's list, and are given only where an element's atoms differ by 0.05 e or more.", "A Bader charge is not an oxidation state: in a salt it's usually smaller, and in an alloy it also counts how the atoms share the space.", "Our own script averages the atoms' charges, and gives any maximum of the density on a bond between two like atoms of a non-metal or metalloid to those atoms.", "The remaining notes are on the crystal's structure and ground state.", "A real form can lie above another if it is made at high pressure or temperature. DFT can also misrank two forms, as r²SCAN puts rutile above anatase, and hcp Co above bcc.", "The gap in r²SCAN+rVV10 is typically 20 to 30% too narrow, by our tests."], "structure": {"cell": {"a": 8.424, "b": 9.987, "c": 5.043}, "sites": [["Ba", "2a", 0, 0, 0.0142], ["Ba", "2b", 0, 0.5, 0.9727], ["S", "4c", 0.1861, 0.2092, 0.5925], ["S", "4c", 0.2447, 0.0076, 0.5308], ["S", "4c", 0.2499, 0.2491, 0.9857]], "relaxed_in": "r²SCAN+rVV10", "starting_structure": "a calculated one from the Materials Project"}, "values": {"mean_charges_e": {"Ba": 1.52, "S": -0.51}, "charges_of_unlike_sites_e": {"S1": -0.17, "S2": -0.67, "S3": -0.68}, "mean_basin_volumes_Å3": {"Ba": 26.5, "S": 26.5}}, "ground_state": {"method": "r²SCAN+rVV10", "program": "our DFT code", "energy_above_hull_meV_per_atom": 59, "magnetic_order": "none"}, "notes_on_the_results": {"notes": ["The remaining notes are on the crystal's structure and ground state.", "The crystal lies 59 meV per atom above another structure of this formula, one from the Materials Project in space group P-42_1m."]}, "run_times": {"this_property": ["Our DFT code, r²SCAN+rVV10 single point with Bader charges (16 atoms, 96 k-points): 12 s on 16 vCPUs (AMD EPYC)."]}}